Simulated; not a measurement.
{"formula": "NaMgCrF6", "space_group": "P-31c", "property": "magnetic ground state among collinear orders", "method": {"name": "r²SCAN+U (U = 1 eV on Cr)", "program": "dft", "known_error": "On oxides and halides with a U in our tests, it told rightly whether a magnet has a net moment or is an antiferromagnet in 158 of 184, missed measured ordered moments by 0.3 μB on average, and gave an order to 10 of 11 that really have none. Its competing phases and elements may have used any of our builds. Put on one zero, their energies agreed within 0.13 meV per atom in nine of ten, but about one magnetic run in fifty ended in another state."}, "notes": ["The moments are spins alone, and a site's is that within a sphere whose radius is about 0.4 of its atom's shortest bond.", "In our tests on five chlorides and bromides, the gap in r²SCAN with a U was up to 1.5 eV too narrow. We have tested no fluoride, whose gap may be several eV too narrow."], "caution": "Some of these results are doubtful; see the notes after them.", "values": {"magnetic_order": "ferromagnetic", "kind_of_order_is_decided_in_this_method": false, "net_moment_μB_per_formula_unit": 3.0, "magnetisation_T": 0.31, "site_moments_μB": {"Cr": 2.42}, "list_of_orders": [{"order": "parallel spins", "energy_meV_per_magnetic_atom": 0}, {"order": "spins opposed in none of the Cr–Cr pairs at 5.17 Å and half at 5.66 Å", "energy_meV_per_magnetic_atom": 0.0}, {"order": "spins opposed in 2/3 of the Cr–Cr pairs at 5.17 Å and 1/3 at 5.66 Å", "energy_meV_per_magnetic_atom": 0.1}, {"order": "spins opposed in 2/3 of the Cr–Cr pairs at 5.17 Å and half at 5.66 Å", "energy_meV_per_magnetic_atom": 0.1}]}, "structure": {"cell": {"a": 5.167, "c": 9.629}, "sites": [["Na", "2b", 0, 0, 0], ["Mg", "2c", "1/3", "2/3", 0.25], ["Cr", "2d", "2/3", "1/3", 0.25], ["F", "12i", 0.0106, 0.3668, 0.6422]], "relaxed_in": "r²SCAN+U (U = 1 eV on Cr)", "starting_structure": "a calculated one from the Alexandria database"}, "ground_state": {"method": "r²SCAN+U", "program": "dft", "energy_above_hull_meV_per_atom": 7}, "notes_on_the_results": {"notes": ["By their coarse meshes of k-points, the list's energies can be several meV off.", "The lowest orders that were compared lie within 1 meV per magnetic atom of each other, so in this method the crystal would order only below about 10 K, if at all, unless other pairs of spins couple more strongly.", "The magnetic order is undecided, since the lowest states are too close to rank with confidence. One of them has opposed spins and no net moment, and the values are for another.", "This is the lowest state found from seven collinear starts. The list's distances and energies, per Cr, are from rougher runs with fewer k-points, on the structure relaxed from parallel spins. The list leaves out further states, from +0.1 up."]}}